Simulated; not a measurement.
{"formula": "KLiCoO3", "space_group": "Cmcm", "property": "magnetic ordering temperature, exchange couplings and magnons", "method": {"name": "r²SCAN linear response, with a classical Monte Carlo", "program": "The DFT code and UppASD 6.0.2"}, "notes": ["The spins are turned slightly, with all the electrons free to relax, and the energy is mapped on E = −Σ J e·e over pairs of unit vectors, so a positive J favours parallel spins.", "The magnons are from linear spin-wave theory without anisotropy.", "The response leaves out the U with which the crystal was relaxed.", "The Curie–Weiss temperature is much rougher than an ordering temperature, and can have the wrong sign where couplings compete.", "A coupling's neighbours are the number of such pairs that an atom of its first site has, on average.", "With the same couplings, quantum spins S would have mean-field and Curie–Weiss temperatures (S + 1)/S times as large as these classical ones.", "An element's sites are numbered as they come in the structure.", "The remaining notes are on the crystal's structure and ground state.", "In our tests on oxides, the gap in r²SCAN with a U missed measured ones by 0.5 eV on average, and was about as often too wide as too narrow.", "r²SCAN+U can choose the wrong magnetic order, or give one to a crystal that really has none."], "values": {"neel_temperature_K": 74, "mean_field_temperature_K": 112, "curie_weiss_temperature_K": -122, "model_keeps_the_order": true, "magnon_bandwidth_meV": 21, "fastest_magnon_speed_km_per_s": 8.4, "slowest_magnon_speed_km_per_s": 5.2, "mean_spins_with_what_they_induce_μB": {"Co": 2.92}, "chief_couplings": [{"pair": "Co–Co", "distance_Å": 2.84, "neighbours": 2, "spins": "opposed", "J_meV": -8.7}, {"pair": "Co–Co", "distance_Å": 5.37, "neighbours": 2, "spins": "parallel", "J_meV": -0.27}, {"pair": "Co–Co", "distance_Å": 5.45, "neighbours": 4, "spins": "opposed", "J_meV": -3.0}, {"pair": "Co–Co", "distance_Å": 6.07, "neighbours": 4, "spins": "opposed", "J_meV": -0.18}, {"pair": "Co–Co", "distance_Å": 7.74, "neighbours": 8, "spins": "parallel", "J_meV": -0.14}]}, "structure": {"cell": {"a": 5.369, "b": 9.958, "c": 5.286}, "sites": [["K", "4c", 0, 0.2344, 0.25], ["Li", "4c", 0, 0.9254, 0.25], ["Co", "4c", 0, 0.5525, 0.25], ["O", "4c", 0, 0.7294, 0.25], ["O", "8e", 0.2715, 0, 0]], "relaxed_in": "r²SCAN+U (U = 2.3 eV on Co)", "starting_structure": "a calculated one from the Alexandria database"}, "ground_state": {"method": "r²SCAN+U", "program": "dft", "energy_above_hull_meV_per_atom": 66, "magnetic_order": "antiferromagnetic"}, "notes_on_the_results": {"notes": ["In this calculation it is an insulator. The moment on O1 (0.59 μB) counts as induced, and not as a spin. Induced moments are by Hirshfeld's partitioning.", "All of one atom's couplings add up to: Co +28.9 meV. In such a sum each counts as positive where it favours this order. The model fades them out between 7 and 14 Å, and each sum is of the faded ones, though the chief couplings are given whole. In the model, parallel spins lie 30 meV per spin above this order, with the structure held.", "In the model this order is stable against every small turn, so no spiral, canting or other order lies lower.", "The response is on a k-mesh of 216 points, with a smearing of 0.05 eV."]}, "run_times": {"this_property": ["r²SCAN single point (12 atoms, 5×5×5 k-mesh, spin-polarised, light settings): 40 s on 4 vCPUs (Intel Xeon).", "r²SCAN single point with exchange couplings (12 atoms, 216 k-points, spin-polarised): 78 s on 16 vCPUs (Intel Xeon).", "UppASD, classical Heisenberg Monte Carlo temperature scan with the model's ground state and spin waves (2 spins and 144 couplings per cell, supercells of some thousands of spins): 2.6 min on 2 vCPUs (AMD EPYC).", "Together these used 29 vCPU-minutes."]}}